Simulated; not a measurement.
{"formula": "ZnSeO4", "space_group": "I-4", "property": "Bader charges", "method": {"name": "r²SCAN, with Bader's analysis of the density", "program": "our DFT code", "known_error": "In our tests on over 100 crystals, our DFT code's and VASP's mean charges of an element differed by 0.01 e in the median, and by about 0.3 e at most, in perchlorates, where our DFT code's match a calculation with all the electrons."}, "notes": ["A Bader charge is not an oxidation state: in a salt it's usually smaller, and in an alloy it also counts how the atoms share the space.", "Our own script averages the atoms' charges, and gives any maximum of the density on a bond between two like atoms of a non-metal or metalloid to those atoms.", "The remaining notes are on the crystal's structure and ground state.", "The gap in r²SCAN is typically 20 to 30% too narrow, by our tests."], "caution": "The crystal's structure or ground state is in some doubt; see the notes after the results.", "values": {"mean_charges_e": {"Zn": 1.42, "Se": 3.0, "O": -1.11}, "mean_basin_volumes_Å3": {"Zn": 11.3, "Se": 8.4, "O": 18.4}}, "structure": {"cell": {"a": 5.177, "c": 7.487}, "sites": [["Zn", "2a", 0, 0, 0], ["Se", "2c", 0, 0.5, 0.25], ["O", "8g", 0.1564, 0.2862, 0.1283]], "relaxed_in": "r²SCAN", "starting_structure": "a calculated one from the Alexandria database"}, "ground_state": {"method": "r²SCAN", "program": "our DFT code", "energy_above_hull_meV_per_atom": 27, "magnetic_order": "none"}, "notes_on_the_results": {"notes": ["The basins leave out 7% of the cell, where the density is under 0.001 electrons per bohr³.", "The remaining notes are on the crystal's structure and ground state.", "The crystal lies 27 meV per atom above another structure of this formula, one from the Materials Project in space group Pnma."]}, "run_times": {"this_property": ["Our DFT code, r²SCAN single point with Bader charges (6 atoms, 7×7×7 k-mesh): 11 s on 4 vCPUs (AMD EPYC)."]}}